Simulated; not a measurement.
{"step": "CH3CHCH* → CH2CHCH* + H*", "face": "hexagonal MoSi₂(10-11)", "about": "Part of a network of reactions for the thermal atomic layer deposition of MoSi2 on itself. The slab was cut from the crystal at rev-vdW-DF2's lattice (a = 4.612, c = 6.600 Å), and is 6.8 Å thick, with its lowest 45% of atoms held and Si outermost. In rev-vdW-DF2 it had the lowest surface energy, by only 0.7%, of 24 endings of 6 low-index faces that aren't polar, each in its smallest cell, at chemical potentials midway between those of the film's equilibria with its two neighbouring solids. In rev-vdW-DF2's tests of this slab with Cl, CO and an adatom, a finer k-mesh than the energies' moved an energy of adsorption by up to 0.02 eV (1.5%), a wider cell (where the site was the same) by 0.02 eV (1.3%), and more held layers by 0.03 eV (2.0%), where the percentages are of those energies' mean size. The solid MoSi2 of a cycle's reactions is the usual form, against which this one's static energy is +0.028 eV an atom in rev-vdW-DF2. The film is taken to be this form of the crystal, though it may grow in another, or be amorphous.", "method": "Plane-wave PAW DFT in our DFT code. rev-vdW-DF2 made the structures and vibrations, from starts that learned potentials proposed, and r²SCAN+rVV10, optB88-vdW and RPBE are single points on those structures. optB88-vdW is close kin to rev-vdW-DF2, so their agreement shows little, and RPBE has no dispersion, so it binds large fragments too weakly. A star marks what is adsorbed. Each fragment is alone in its cell on a clean face, where a film that grows is crowded and rough. Energies are electronic, with no zero-point energy unless they say so. The slab is Mo18Si42, with its lowest 27 atoms held, in a cell of 1.07 nm² by 25 Å, with a dipole correction. Its k-mesh is 2×2 shifted for structures and 3×3 for energies, which are extrapolated from a Gaussian smearing of 0.2 eV. Each energy had a search for lower electronic states. rev-vdW-DF2's also tested for a magnet, and the other methods have spin only where it found one. Wavenumbers are with the slab held still, so by the reduced mass the stretch of a bond to one of its atoms is too low, by up to about half where that atom is much the lighter. Reactants and products are each at their lowest found, and apart, from runs that aren't among those timed here. Atoms count as bonded within 1.22 times the sum of their covalent radii plus 0.1 Å, and hollows of different stacking aren't told apart.", "search": "The learned potential PET-MAD began 18 scans and 40 guesses with the bonds half made, and refined the lowest, which it also tried at 24 other places. Another learned potential climbed from 32 copies of the lowest tops. DFT tried 3 of the lowest paths, and a lower one may exist. Moves between sites and conformers are taken to be faster than the step. One calculator jumped between all these structures, which is the likely cause of any warning on its trajectory's energy.", "known_errors": ["Against 15 barriers of small molecules on Ru, Rh, Ir and NiAl, derived from measurements (three are those of functionals that match molecular beams, one of them RPBE), the mean absolute error was 0.41 eV (46% of the mean size) in rev-vdW-DF2, 0.50 (55%) in r²SCAN+rVV10, 0.35 (39%) in optB88-vdW and 0.16 (18%) in RPBE. On average rev-vdW-DF2 put the 7 from the gas 0.56 eV (77%) too low, the 5 splittings on the surface 0.29 eV (31%) too low and the 3 recombinations 0.28 eV (22%) too high. In rev-vdW-DF2, 29 differences between them of over 0.2 eV (0.87 on average) were 58% off, and 86% had the right sign. So rev-vdW-DF2 missed our pass mark (0.2 eV and 25%, with differences under 50% off and 85% right in sign). RPBE met it. Trends between faces are barely tested. No measured case had a halogen, a precursor or a large ligand, or was on Mo or a silicide.", "A random 162 steps were searched again on PET-MAD alone, about three times as hard and from another seed. In rev-vdW-DF2 its top was over 0.1 eV lower (about 14% of a typical barrier) in 24, and that much higher in 11. Only 10 of the lower ones were converged saddles that lead to the products, and those were at most 0.5 eV lower.", "As a test of the program alone, VASP made r²SCAN+rVV10 single points on the same structures for 1099 steps of smaller fragments without spin. Its barriers differed from our DFT code's by a mean 0.004 eV (0.6% of their mean size), and by at most 0.03."], "outcome": "The top is a saddle that was converged on DFT's forces, with a negative curvature along its mode. DFT relaxations from its two sides gave the structures before and after it. Those could stop at 0.05 eV/Å, so either may be a shelf and no true minimum.", "top_above_the_reactants_eV": {"rev-vdW-DF2": 1.22, "r²SCAN+rVV10": 1.32, "optB88-vdW": 1.2, "RPBE": 1.25, "range": "0.12 eV, 10% of their mean size (0.12 eV without RPBE)"}, "reaction_energy_eV": {"rev-vdW-DF2": 0.02, "r²SCAN+rVV10": -0.12, "optB88-vdW": 0.0, "RPBE": 0.18, "range": "0.30 eV, of values near zero (0.14 eV without RPBE)", "signs": "differ, but only by RPBE's"}, "rates": {"about": "By transition-state theory, at kT/h over the highest in free energy of the top and the two sides, with no tunnelling, diffusion or count of equivalent paths. Where two fragments meet, a constant is per site, and is to be multiplied by both coverages. The adsorbate's atoms vibrate harmonically on a rigid slab, with imaginary modes and those under 50 cm⁻¹ raised to that, which understates the entropy of what is loosely bound.", "°C": [200, 300, 400], "forward": {"rev-vdW-DF2_zero_point_change_to_the_top_eV": -0.17, "rev-vdW-DF2_prefactor_over_the_top_at_300_°C_per_s": "3.9e+12", "log10_rate_constant_per_s": {"rev-vdW-DF2": [1.4, 3.4, 4.8], "r²SCAN+rVV10": [0.4, 2.5, 4.1], "optB88-vdW": [1.6, 3.6, 5.0], "RPBE": [1.1, 3.2, 4.6], "range": [1.2, 1.1, 0.9], "range_without_RPBE": [1.2, 1.1, 0.9]}}, "backward": {"rev-vdW-DF2_zero_point_change_to_the_top_eV": -0.05, "rev-vdW-DF2_prefactor_over_the_top_at_300_°C_per_s": "1.5e+13", "log10_rate_constant_per_s": {"rev-vdW-DF2": [0.8, 3.1, 4.6], "r²SCAN+rVV10": [-1.6, 1.0, 2.9], "optB88-vdW": [0.9, 3.1, 4.6], "RPBE": [2.4, 4.3, 5.7], "range": [4.0, 3.3, 2.8], "range_without_RPBE": [2.5, 2.1, 1.7]}}}, "in_rev-vdW-DF2": {"apart": {"CH3CHCH*": "C to 1 Mo and 1 Si; C to 1 Mo", "CH2CHCH*": "C to 1 Mo and 1 Si; C to 1 Si", "H*": "H to 1 Mo and 1 Si"}, "along_the_path": {"before": {"eV_against_the_top_on_the_structures_mesh": -1.02, "parting_C5–H7_Å": 1.1, "bonded": "C to 1 Mo and 1 Si"}, "top": {"eV_against_the_top_on_the_structures_mesh": 0.0, "parting_C5–H7_Å": 1.67, "bonded": "C to 1 Mo and 1 Si; H to 1 Si"}, "after": {"eV_against_the_top_on_the_structures_mesh": -0.26, "parting_C5–H7_Å": 2.96, "bonded": "C to 1 Mo and 1 Si; H to 1 Si"}}, "at_the_top": {"bonds_to_the_slab_Å": {"C1–Si(s)": [1.88], "C1–Mo(s)": [2.46], "H7–Si(s)": [1.63]}, "own_bonds_Å": {"C1–H2": 1.1, "C1–C3": 1.42, "C3–H4": 1.1, "C3–C5": 1.39, "C5–H6": 1.09, "C5–H8": 1.09}, "bader_charge_e": -1.2, "bader_charges_e": {"C1": -0.9, "H2": 0.04, "C3": -0.0, "H4": 0.01, "C5": -0.07, "H6": 0.04, "H7": -0.35, "H8": 0.04}, "work_function_eV": {"clean": 5.07, "with_it": 4.74}, "d_band_centre_of_the_bonded_atoms_when_clean_eV": -0.1, "largest_move_of_a_slab_atom_Å": 0.34, "wavenumbers_cm-1": "798i 107 188 231 280 328 350 601 607 729 820 899 951 977 1146 1197 1222 1332 1406 1522 2998 3010 3023 3121", "structure_Å": "C1 0.00 0.00 0.98; H2 -0.16 1.00 1.40; C3 0.96 -0.78 1.68; H4 0.96 -1.86 1.53; C5 2.02 -0.24 2.40; H6 2.68 -0.89 2.97; H7 3.09 0.10 1.17; H8 2.00 0.82 2.68; Mo(s) 0.80 0.78 -1.22; Si(s) -1.51 -0.68 0.09; Si(s) 3.21 0.10 -0.46"}}, "run_times": ["a search for a fragment's poses with the learned potential PET-MAD (68 atoms): 410 s on 16 vCPUs (Intel Xeon).", "a search for a step's saddles with the learned potential PET-MAD (68 atoms): 928 s on 16 vCPUs (AMD EPYC).", "rev-vdW-DF2 search for a saddle and its ends in our DFT code, with the learned potential PET-MAD choosing the steps (68 atoms): 441 s on 16 vCPUs (AMD EPYC).", "rev-vdW-DF2 relaxation of a slab in our DFT code (60 atoms): 35 s on 16 vCPUs (Intel Xeon).", "rev-vdW-DF2 single point on a slab in our DFT code, with a search for lower electronic states, 3 runs (60 to 68 atoms): 21 to 160 s each on 16 vCPUs (AMD EPYC, Intel Xeon).", "r²SCAN+rVV10 single point on a slab in our DFT code, with a search for lower electronic states, 2 runs (60 to 68 atoms): 74 to 94 s each on 16 vCPUs (AMD EPYC, Intel Xeon).", "optB88-vdW single point on a slab in our DFT code, with a search for lower electronic states, 2 runs (60 to 68 atoms): 38 to 45 s each on 16 vCPUs (Intel Xeon).", "RPBE single point on a slab in our DFT code, with a search for lower electronic states, 2 runs (60 to 68 atoms): 33 to 68 s each on 16 vCPUs (Intel Xeon).", "searches for saddles and their ends with a learned potential, and not DFT (68 atoms): 26 s on one shared H100.", "rev-vdW-DF2 force constants of an adsorbate by finite differences in our DFT code, 2 runs (68 atoms): 303 to 437 s each on 16 vCPUs (Intel Xeon)."]}